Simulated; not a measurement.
{"formula": "BiIn2SbO8", "space_group": "Cmmm", "property": "band gap under pressure", "method": {"name": "r²SCAN, from cells of slightly less and more volume with the shape and atoms relaxed, at 0 K", "program": "dft", "known_error": "In our tests of r²SCAN on nine mostly stiff crystals without moments, the gap's dE/d ln V was on average 1.0 eV from the measured one and its dE/dP 7 meV per GPa, though a soft crystal's error per GPa can be many times that."}, "notes": ["The slopes leave out spin–orbit coupling, which can change them.", "The remaining notes are on the crystal's structure and ground state.", "The gap of an oxide of Zn, Cd, In or tetravalent Sn in r²SCAN is often half the real one."], "structure": {"cell": {"a": 6.72, "b": 6.997, "c": 6.54}, "sites": [["Bi", "2a", 0, 0, 0], ["In", "4l", 0, 0.5, 0.2563], ["Sb", "2d", 0, 0, 0.5], ["O", "4g", 0.3039, 0, 0], ["O", "4h", 0.2911, 0, 0.5], ["O", "8n", 0, 0.1865, 0.2625]], "relaxed_in": "r²SCAN", "starting_structure": "a calculated one from the Alexandria database"}, "values": {"gap_slope_with_pressure_meV_per_GPa": 43.8, "gap_slope_with_log_volume_eV": -7.26, "least_direct_gap_slope_with_log_volume_eV": -7.26, "hydrostatic_bulk_modulus_GPa": 166}, "ground_state": {"method": "r²SCAN", "program": "dft", "energy_above_hull_meV_per_atom": 31, "band_gap_eV": 0.31, "band_gap_with_spin_orbit_eV": 0.34, "magnetic_order": "none"}, "notes_on_the_results": {"notes": ["With 1% less and more volume (steps of 0.01 in ln V), and the shape and atoms relaxed, the pressure changes by +1.71 and −1.61 GPa, which is a bulk modulus of 166 GPa. Each 1% of volume changes a by 0.32%, b by 0.52% and c by 0.15%.", "The r²SCAN gap changes by +74 meV when squeezed and by −71 meV when stretched, so dE/d ln V is −7.26 eV and dE/dP is 43.8 meV per GPa.", "The gap stays direct, so the least direct gap has nearly the same slope."]}, "run_times": {"this_property": ["r²SCAN relaxation in a fixed cell, 6 runs (12 atoms, 256 k-points): from 8 s (1 step) to 13 s (4 steps) on 16 vCPUs (AMD EPYC), summing to 60 s.", "r²SCAN single point with band energies, 3 runs (12 atoms, 150 k-points, bands at 42 k-points): 13 to 14 s each on 4 vCPUs (AMD EPYC), summing to 40 s.", "Together these used 19 vCPU-minutes."]}}